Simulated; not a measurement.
{"formula": "ZrRh3Ga2", "space_group": "P-3m1", "property": "electric field gradients and quadrupole couplings", "method": {"name": "r²SCAN", "program": "dft", "known_error": "In our tests on 74 crystals, 83 quadrupole couplings of various elements lay typically 10% from the measured ones, and within 25% four times in five, though small ones can be far off."}, "notes": ["The gradients are for atoms at rest. Vzz is the tensor's principal value of largest size. A coupling is the size of eQVzz/h, for the isotope's tabulated quadrupole moment Q (Stone, IAEA, INDC(NDS)-0833, 2021). A site's number counts its element's sites in the structure's order."], "caution": "Some of these results are doubtful; see the notes after them.", "structure": {"cell": {"a": 4.375, "c": 10.782}, "sites": [["Zr", "2d", "1/3", "2/3", 0.1736], ["Rh", "2c", 0, 0, 0.268], ["Rh", "2d", "1/3", "2/3", 0.425], ["Rh", "2d", "1/3", "2/3", 0.9188], ["Ga", "1a", 0, 0, 0], ["Ga", "1b", 0, 0, 0.5], ["Ga", "2d", "1/3", "2/3", 0.6658]], "relaxed_in": "r²SCAN", "starting_structure": "a calculated one from the Alexandria database"}, "values": {"sites": {"Zr": {"Vzz_1e21_V_per_m2": -1.6, "asymmetry": 0.0, "isotope": "91Zr", "quadrupole_coupling_size_MHz": 6.81, "highest_NQR_line_MHz": 2.04}, "Rh1": {"Vzz_1e21_V_per_m2": 0.28, "asymmetry": 0.0}, "Rh2": {"Vzz_1e21_V_per_m2": 3.93, "asymmetry": 0.0}, "Rh3": {"Vzz_1e21_V_per_m2": 0.09, "asymmetry": 0.0}, "Ga1": {"Vzz_1e21_V_per_m2": 4.32, "asymmetry": 0.0, "Vzz_axis": "along c (towards a neighbouring Rh)", "isotope": "69Ga", "quadrupole_coupling_size_MHz": 17.9, "highest_NQR_line_MHz": 8.94}, "Ga2": {"Vzz_1e21_V_per_m2": -3.5, "asymmetry": 0.0, "Vzz_axis": "along c (towards a neighbouring Rh)", "isotope": "69Ga", "quadrupole_coupling_size_MHz": 14.5, "highest_NQR_line_MHz": 7.24}, "Ga3": {"Vzz_1e21_V_per_m2": 0.71, "asymmetry": 0.0, "Vzz_axis": "along c (towards a neighbouring Rh)", "isotope": "69Ga", "quadrupole_coupling_size_MHz": 2.93, "highest_NQR_line_MHz": 1.46}}}, "ground_state": {"method": "r²SCAN", "program": "dft", "energy_above_hull_meV_per_atom": 31, "magnetic_order": "none"}, "notes_on_the_results": {"notes": ["By Löwdin's projections, Ga1's p orbital along the axis of Vzz holds 0.78 electrons, and the two across it 0.84 each on average; Ga2's p orbital along the axis of Vzz holds 0.75 electrons, and the two across it 0.73 each on average; Ga3's p orbital along the axis of Vzz holds 0.77 electrons, and the two across it 0.77 each on average. These counts move charge from anions to cations, so they compare only between sites with like neighbours, and to about 0.03 electron. In our tests an imbalance of under 0.2 electron followed the gradient poorly.", "At Zr, Rh1, Rh2 and Rh3, a coarser mesh of k-points may change the gradient by up to a quarter, or by 0.04 × 10²¹ V/m² where it is small."]}, "run_times": {"this_property": ["r²SCAN single point with electric field gradients (12 atoms, 1,125 k-points): 16 s on 16 vCPUs (AMD EPYC).", "r²SCAN single point with electric field gradients (12 atoms, 605 k-points): 29 s on 4 vCPUs (AMD EPYC).", "r²SCAN single point (12 atoms, 605 k-points): 38 s on 4 vCPUs (AMD EPYC).", "Together these used 8.7 vCPU-minutes."]}}